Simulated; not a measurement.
{"formula": "PbMgHg2F8", "space_group": "P2/m", "property": "effective masses", "method": {"name": "r²SCAN without spin–orbit coupling or phonons, as the bare bands' conductivity masses, averaged over each edge's carriers at 300 K", "program": "The DFT code and BoltzTraP2 26.3.1", "known_error": "In our tests against HSE06 with spin–orbit coupling, r²SCAN's mean masses were 8% off for the electrons of 12 semiconductors and 13% off for the holes of nine, which were mostly too light."}, "notes": ["A carrier's mass is the harmonic mean over directions.", "The distance to the next band is the least at one k-point, among the states within 0.1 eV of the edge.", "Spin–orbit coupling on its heavy atoms can change the masses markedly.", "Values are capped at 50 mₑ. A heavier mass is only rough, and the interpolation's noise can make it far too light.", "Coordinates of k are in the reciprocal axes of the conventional cell.", "The remaining notes are on the crystal's structure and ground state.", "Without spin–orbit coupling, the gap in r²SCAN of a halide of Tl or Pb is typically about 10% too narrow."], "values": {"electron_mass_mₑ": 1.5, "electron_masses_by_direction_mₑ": {"along a": 1.0, "along b": 1.1, "normal to the ab plane": 15}, "electron_density_of_states_mass_mₑ": 2.8, "effective_density_of_conduction_states_at_300_K_per_cm3": 1.2e+20, "conduction_bottom_at": "zone-boundary point k = (0, 0, 0.5)", "distance_to_the_next_conduction_band_eV": 1.31, "hole_mass_mₑ": 2.8, "hole_masses_by_direction_mₑ": {"along a": 1.2, "along b": 4.0, "along c": "over 50"}, "hole_density_of_states_mass_mₑ": 4.3, "effective_density_of_valence_states_at_300_K_per_cm3": 2.3e+20, "valence_top_at": "zone-boundary point k = (0.5, 0.5, 0)", "distance_to_the_next_valence_band_eV": 0.48}, "structure": {"cell": {"a": 4.406, "b": 7.377, "c": 5.352, "beta": 88.6}, "sites": [["Pb", "1a", 0, 0, 0], ["Mg", "1b", 0, 0.5, 0], ["Hg", "2l", 0.5, 0.2663, 0.5], ["F", "2m", 0.4717, 0, 0.7454], ["F", "2n", 0.3688, 0.5, 0.7725], ["F", "4o", 0.1075, 0.2884, 0.2293]], "relaxed_in": "r²SCAN", "starting_structure": "a calculated one from the Alexandria database"}, "ground_state": {"method": "r²SCAN", "program": "dft", "energy_above_hull_meV_per_atom": 65, "magnetic_order": "none"}, "notes_on_the_results": {"notes": ["Holes, whose edge lies at the zone-boundary point k = (0.5, 0.5, 0): 1.21 mₑ along a, 4.05 along b and 66 along c, with a harmonic mean of 2.76. Their density-of-states mass, with all bands and valleys, is 4.34 mₑ. At the edge's own wavevector, the next band lies 0.75 eV lower. Among the states within 0.1 eV of the edge, that vertical distance falls to about 0.48 eV."]}, "run_times": {"this_property": ["r²SCAN single point with band energies, 5 runs (12 atoms, 60 k-points): from 8 s (bands at 100 k-points) to 32 s (bands at 320 k-points) on 16 vCPUs (Intel Xeon), summing to 81 s.", "BoltzTraP2, band interpolation and Boltzmann transport (12 atoms, 2 bands, 615 irreducible k-points): 6 s on 4 vCPUs (Intel Xeon).", "Together these used 22 vCPU-minutes."]}}